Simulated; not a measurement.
{"formula": "SrTiTeO6", "space_group": "P312", "property": "phonon spectrum", "method": {"name": "harmonic phonons by finite displacements in r²SCAN", "program": "The DFT code for the forces and phonopy 4.13 for the dynamical matrices, with our own scripts for the force constants, their interpolation and the sums", "known_error": "In our tests of r²SCAN on insulators without moments, the highest optical frequency at Γ, without any longitudinal shift, was typically 1.3% from the measured one (91 crystals) and the entropy at 298 K 1.2% (62), with nine in ten within about 6 and 4%, but one soft polar mode was 30% too low. Those tests had phonopy's usual interpolation, and not this one, which hasn't been tested against measurement. It's least sure for the softest sound waves, which it can make too stiff or too soft, and so for the displacements, above all in layers, chains or molecules."}, "notes": ["The force constants are from frozen waves at 4 distinct wavevectors, on a superlattice that is at least 10 Å across.", "The LO–TO splitting is from Born charges and ε∞ found by perturbation theory with r²SCAN.", "The optical frequencies at Γ are without the shift of the longitudinal modes.", "The sums over the modes are given whether or not the crystal survives to each temperature, and leave out anharmonicity and thermal expansion.", "An instability between the calculated wavevectors could be missed, as could a weak one to a uniform strain.", "The Debye temperature is that of a Debye spectrum with the same mean frequency, and can lie far from the usual one, which rests on the sound waves.", "The values leave out spin–orbit coupling.", "The remaining notes are on the crystal's structure and ground state.", "In a wide-gap oxide of Ti, V, Nb, Ta, Mo or W, the gap in r²SCAN is typically 0 to 15% below the measured edge of absorption, by our tests."], "structure": {"cell": {"a": 5.198, "c": 5.355}, "sites": [["Sr", "1a", 0, 0, 0], ["Ti", "1d", "1/3", "2/3", 0.5], ["Te", "1f", "2/3", "1/3", 0.5], ["O", "6l", 0.3852, 0.006, 0.7019]], "relaxed_in": "r²SCAN", "starting_structure": "a calculated one, made by putting other elements into a structure from the Materials Project or the Crystallography Open Database and relaxing it with the learned potential PET-OMat"}, "values": {"has_imaginary_modes": false, "highest_frequency_cm-1": 736, "optical_frequencies_at_gamma_cm-1": [115, 127, 127, 153, 213, 213, 257, 303, 316, 316, 365, 365, 433, 433, 495, 495, 542, 573, 573, 623, 662, 680, 680, 696], "highest_longitudinal_frequency_at_gamma_cm-1": 736, "frequencies_at_zone_boundary_cm-1": {"L": [47, 75, 111, 123, 131, 157, 194, 204, 232, 252, 263, 297, 304, 370, 384, 455, 465, 487, 555, 569, 606, 615, 625, 662, 690, 690, 702], "M": [63, 82, 105, 118, 132, 148, 200, 207, 243, 249, 266, 295, 306, 367, 374, 450, 479, 492, 524, 581, 594, 611, 644, 665, 678, 706, 720], "A": [69, 69, 103, 108, 108, 141, 184, 196, 196, 262, 288, 323, 323, 366, 366, 440, 440, 492, 492, 569, 581, 581, 661, 674, 674, 695, 712]}, "dispersion_cm-1": {"(ζ, 0, 0)": {"ζ = 0": [0, 0, 0, 115, 127, 136, 153, 213, 214, 257, 303, 316, 348, 365, 378, 433, 471, 495, 542, 561, 573, 623, 658, 662, 680, 696, 736], "ζ = 1/4*": [45, 69, 101, 111, 130, 140, 153, 214, 226, 256, 285, 304, 337, 369, 373, 438, 475, 493, 531, 570, 585, 617, 651, 664, 679, 701, 730], "ζ = 1/2": [63, 82, 105, 118, 132, 148, 200, 207, 243, 249, 266, 295, 306, 367, 374, 450, 479, 492, 524, 581, 594, 611, 644, 665, 678, 706, 720]}, "(ζ, ζ, 0)": {"ζ = 0": [0, 0, 0, 115, 127, 136, 153, 213, 214, 257, 303, 316, 348, 365, 378, 433, 471, 495, 542, 561, 573, 623, 658, 662, 680, 696, 736], "ζ = 1/3*": [88, 91, 113, 127, 137, 139, 202, 206, 226, 257, 259, 300, 328, 335, 383, 457, 464, 506, 519, 596, 596, 608, 630, 663, 699, 704, 705], "ζ = 1/2": [63, 82, 105, 118, 132, 148, 200, 207, 243, 249, 266, 295, 306, 367, 374, 450, 479, 492, 524, 581, 594, 611, 644, 665, 678, 706, 720]}, "(0, 0, ζ)": {"ζ = 0": [0, 0, 0, 127, 127, 134, 181, 213, 213, 265, 303, 316, 316, 365, 365, 433, 433, 495, 495, 565, 573, 573, 662, 680, 680, 696, 714], "ζ = 1/4*": [44, 45, 70, 120, 120, 137, 184, 203, 207, 262, 297, 319, 320, 365, 366, 434, 439, 492, 494, 567, 575, 579, 662, 677, 678, 695, 713], "ζ = 1/2": [69, 69, 103, 108, 108, 141, 184, 196, 196, 262, 288, 323, 323, 366, 366, 440, 440, 492, 492, 569, 581, 581, 661, 674, 674, 695, 712]}}, "density_of_states": {"bin_width_cm-1": 40, "percent_of_modes": [0, 5, 9, 9, 3, 7, 7, 5, 4, 6, 1, 7, 4, 4, 7, 6, 7, 9, 1]}, "mean_frequency_cm-1": 380, "mean_frequency_by_element_cm-1": {"Sr": 124, "Ti": 314, "Te": 248, "O": 456}, "debye_temperature_of_the_mean_frequency_K": 729, "widest_gap_cm-1": 42, "branch_groups": [{"branches": 15, "range_cm-1": [0, 390], "kinetic_energy_percent": {"O": 48, "Sr": 20, "Te": 16, "Ti": 16}}, {"branches": 2, "range_cm-1": [432, 479], "kinetic_energy_percent": {"O": 89}}, {"branches": 10, "range_cm-1": [487, 736], "kinetic_energy_percent": {"O": 90}}], "zero_point_energy_meV_per_atom": 70.7, "vibrational_free_energy_meV_per_atom": {"50 K": 70, "100 K": 69, "200 K": 60, "298 K": 44, "600 K": -41, "1000 K": -207}, "vibrational_entropy_J_per_K_mol_atoms": {"50 K": 1.5, "100 K": 5.0, "200 K": 12.5, "298 K": 19.0, "600 K": 33.7, "1000 K": 45.7}, "isochoric_heat_capacity_J_per_K_mol_atoms": {"50 K": 3.1, "100 K": 7.5, "200 K": 14.3, "298 K": 18.4, "600 K": 22.9, "1000 K": 24.2}, "isochoric_specific_heat_at_298_K_J_per_g_K": 0.462, "mean_on_site_force_constant_N_per_m": {"Sr": 94, "Ti": 360, "Te": 746, "O": 230}, "rms_displacement_along_one_axis_at_298_K_Å": {"Sr": 0.09, "Ti": 0.079, "Te": 0.067, "O": 0.089}, "rms_displacement_along_one_axis_at_0_K_Å": {"Sr": 0.042, "Ti": 0.041, "Te": 0.031, "O": 0.056}, "rms_displacement_by_axis_at_298_K_Å": {"Sr": {"c": 0.076, "perpendicular to c": 0.097}, "Ti": {"c": 0.101, "perpendicular to c": 0.066}, "Te": {"c": 0.076, "perpendicular to c": 0.061}, "O": {"c": 0.093, "perpendicular to c": 0.087}}}, "ground_state": {"method": "r²SCAN", "program": "dft", "energy_above_hull_meV_per_atom": 0, "magnetic_order": "none"}, "notes_on_the_results": {"notes": ["For the interpolation, each force constant, apart from the dipoles' part, which is summed by Ewald's method, is shared among its pair's periodic images, with weights that fall as the seventh power of their distance, and the shares are then adjusted to meet Born and Huang's conditions of rotational invariance and zero stress. That leaves the modes at the superlattice's own wavevectors as they were calculated.", "The zone's boundary is listed only where a wave doubles the cell. The softest mode there has 54% of its kinetic energy on Sr, 17% on O, 16% on Te and 12% on Ti, and moves the atoms mostly perpendicular to c. Sr moves furthest.", "The dispersion's lines are in the reciprocal axes of the conventional cell, and run from Γ up to the wave that doubles the primitive cell. A point with * is interpolated, which is least sure for the lowest branches, and can make a real mode imaginary, or an imaginary one real. At ζ = 0 the longitudinal modes have their shift for that direction."]}, "run_times": {"this_property": ["r²SCAN single point, 13 runs (9 atoms, 192 k-points): 14 to 23 s each on 4 vCPUs (AMD EPYC), summing to 4.3 min.", "r²SCAN single point, 34 runs (18 atoms, 96 k-points): 8 to 15 s each on 16 vCPUs (AMD EPYC), summing to 7.3 min.", "r²SCAN DFPT permittivity and Born charges with their ground state (9 atoms, 81 k-points, further k-points of its own for the field's response): 17 s on 4 vCPUs (AMD EPYC).", "phonopy, phonon spectrum and thermal properties from given force constants (9 atoms): 4 s on 4 vCPUs (AMD EPYC).", "phonopy, phonon spectrum and thermal properties from given force constants (9 atoms): 19 s on 1 vCPU (Intel Xeon).", "phonopy, phonon density of states from given force constants (9 atoms): 7 s on 1 vCPU (Intel Xeon).", "phonopy, phonon dispersion from given force constants (9 atoms): 1 s on 1 vCPU (Intel Xeon).", "Together these used 2.3 vCPU-hours."]}}